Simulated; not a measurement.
{"formula": "Pd3Au2In4", "space_group": "C2/m", "property": "electric field gradients and quadrupole couplings", "method": {"name": "r²SCAN", "program": "our DFT code", "known_error": "These runs use's own PAW data, which differ from the ground state's."}, "notes": ["The gradients are for atoms at rest. Vzz is the tensor's principal value of largest size. A coupling is the size of eQVzz/h, for the isotope's tabulated quadrupole moment Q (Stone, IAEA, INDC(NDS)-0833, 2021). A site's number counts its element's sites in the structure's order.", "Spin–orbit coupling is left out, which can move the gradients at and beside Au and In. In our tests it moved some heavy elements' by next to nothing, and Bi's in Bi₂Se₃ by over half."], "caution": "Some of these results are doubtful; see the notes after them.", "values": {"sites": {"Pd1": {"Vzz_1e21_V_per_m2": 5.06, "asymmetry": 0.65, "isotope": "105Pd", "quadrupole_coupling_size_MHz": 80.7, "highest_NQR_line_MHz": 22.6}, "Pd2": {"Vzz_1e21_V_per_m2": -5.88, "asymmetry": 0.89, "isotope": "105Pd", "quadrupole_coupling_size_MHz": 93.9, "highest_NQR_line_MHz": 25.3}, "Au": {"Vzz_1e21_V_per_m2": 15.9, "asymmetry": 0.83, "Vzz_axis": "at 81° to its shortest bond (to Pd)", "isotope": "197Au", "quadrupole_coupling_size_MHz": 210, "highest_NQR_line_MHz": 116}, "In1": {"Vzz_1e21_V_per_m2": -8.36, "asymmetry": 0.97, "isotope": "115In", "quadrupole_coupling_size_MHz": 156, "highest_NQR_line_MHz": 23.9}, "In2": {"Vzz_1e21_V_per_m2": -12.7, "asymmetry": 0.54, "isotope": "115In", "quadrupole_coupling_size_MHz": 237, "highest_NQR_line_MHz": 38.5}}}, "structure": {"cell": {"a": 10.011, "b": 3.313, "c": 10.723, "beta": 108.66}, "sites": [["Pd", "2a", 0, 0, 0], ["Pd", "4i", 0.3726, 0, 0.3876], ["Au", "4i", 0.33, 0, 0.7966], ["In", "4i", 0.0989, 0, 0.396], ["In", "4i", 0.3624, 0, 0.1249]], "relaxed_in": "r²SCAN", "starting_structure": "a calculated one from the Alexandria database"}, "ground_state": {"method": "r²SCAN", "program": "our DFT code", "energy_above_hull_meV_per_atom": 66, "magnetic_order": "none"}, "notes_on_the_results": {"notes": ["By Löwdin's projections in our DFT code, Au's d orbitals hold 9.67 electrons, and dxy + dx²−y² − (dxz + dyz)/2 − dz² is +0.05, with z along the axis of Vzz. These counts move charge from anions to cations, so they compare only between sites with like neighbours, and to about 0.03 electron. A positive imbalance makes Vzz more positive, but uneven p orbitals, which aren't counted, often outweigh it.", "The gradient at Pd1 and Pd2 is what is left of large parts that cancel. In our repeats of gradients over 0.3 × 10²¹ V/m² that passed our other checks, our DFT code's and VASP's sizes differed by over a quarter at 3 of 36 sites of Pd.", "The gradient at Au is less sure than the known error says. Those of linear gold(I) were 11 to 38% too small, and those of square-planar gold(III) up to 1.9 mm/s off, most of all where the measured one is near zero.", "At Pd1, Pd2, In1 and In2, a coarser mesh of k-points may change the gradient by up to a quarter, or by 0.04 × 10²¹ V/m² where it is small.", "Where the asymmetry is near 1, Vzz's sign and axis say little."]}, "run_times": {"this_property": ["Our DFT code, r²SCAN single point with electric field gradients (9 atoms, 2,625 k-points): 79 s on 16 vCPUs (Intel Xeon).", "Our DFT code, r²SCAN single point with electric field gradients on a coarser k-mesh as a check (9 atoms, 1,152 k-points): 1.8 min on 4 vCPUs (Intel Xeon).", "Our DFT code, r²SCAN single point (9 atoms, 540 k-points): 15 s on 16 vCPUs (AMD EPYC).", "Together these used 32 vCPU-minutes."]}}